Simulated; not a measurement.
{"formula": "Ca3Sc2Si3O12", "space_group": "Ia-3d", "property": "Bader charges", "method": {"name": "r²SCAN, with Bader's analysis of the density", "program": "our DFT code", "known_error": "In our tests on over 100 crystals, our DFT code's and VASP's mean charges of an element differed by 0.01 e in the median, and by about 0.3 e at most, in perchlorates, where our DFT code's match a calculation with all the electrons."}, "notes": ["A Bader charge is not an oxidation state: in a salt it's usually smaller, and in an alloy it also counts how the atoms share the space.", "Our own script averages the atoms' charges, and gives any maximum of the density on a bond between two like atoms of a non-metal or metalloid to those atoms.", "The remaining notes are on the crystal's structure and ground state.", "The gap in r²SCAN is typically 20 to 30% too narrow, by our tests."], "values": {"mean_charges_e": {"Ca": 1.62, "Sc": 2.15, "Si": 3.3, "O": -1.59}, "mean_basin_volumes_Å3": {"Ca": 11.3, "Sc": 8.1, "Si": 2.9, "O": 14.2}}, "structure": {"cell": {"a": 12.242}, "sites": [["Ca", "24c", 0.125, 0, 0.25], ["Sc", "16a", 0, 0, 0], ["Si", "24d", 0.375, 0, 0.25], ["O", "96h", 0.0402, 0.0504, 0.6586]], "relaxed_in": "r²SCAN", "starting_structure": "a measured one from the Crystallography Open Database"}, "ground_state": {"method": "r²SCAN", "program": "our DFT code", "energy_above_hull_meV_per_atom": 0, "magnetic_order": "none"}, "run_times": {"this_property": ["Our DFT code, r²SCAN single point with Bader charges (80 atoms, 4×4×4 k-mesh): 34 s on 16 vCPUs (AMD EPYC)."]}}